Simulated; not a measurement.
{"formula": "BaAgAuIn", "space_group": "R3m", "property": "orbital make-up of the electronic states", "method": {"name": "r²SCAN, with Löwdin's projections of the states", "program": "our DFT code", "known_error": "In our tests on 61 crystals, our DFT code and VASP agreed within 0.05 eV on a centre and 1 point on a share nine times in ten, but another choice of orbitals often changes a share by 10 to 60% of itself, and typically moves a centre by 0.1 eV, or by 0.3 for an early metal's d and 0.7 for a metal's p."}, "notes": ["Our DFT code projects the states on free atoms' orbitals, made orthogonal by Löwdin's method, and our own script averages over energy, so counts and shares are approximate.", "A shell's centre is the mean energy of the middle 80% of its filled states, over all its element's atoms, and its marks are the means around their 10% and 90% points. Its count includes its share of the bonds, so a formally empty shell has one too.", "Energies are from the Fermi level, and states are counted down to −12 eV, or −17 for Ba 5p, In 5s and In 5p. A shell may have gaps between its marks, so its centre is a mean and needn't be a level. Weight in a distant band can pull a mark far out, and the centre too.", "Densities of states are of both spins, and are converged to about 5%, except beside narrow peaks and in dips. Those at the Fermi level are averaged over about 0.1 eV, so beside a steep edge they take in its tail.", "The rest of the states lies in shells that aren't named, such as most elements' outer s, or in no orbital, as between the atoms. Most metals' empty p shells aren't projected on, so their neighbours' counts and shares take in part of that weight.", "The empty d shell of Ba is projected on for the shares, and not for the counts.", "The d shell of Ba is wide enough to take in part of the neighbours' states, so its weight at the Fermi level can be too high.", "These states are calculated without spin–orbit coupling, which would split Au 5d, Ba 5p and In 5p."], "structure": {"cell": {"a": 4.808, "c": 16.988}, "sites": [["Ba", "3a", 0, 0, 0], ["Ag", "3a", 0, 0, 0.1981], ["Au", "3a", 0, 0, 0.7992], ["In", "3a", 0, 0, 0.4976]], "relaxed_in": "r²SCAN", "starting_structure": "a calculated one from the Alexandria database"}, "values": {"filled_shells": {"Ba 5p": {"electrons_per_atom": 6.0, "centre_eV": -14.14, "lower_mark_eV": -14.2, "upper_mark_eV": -14.1}, "Ag 4d": {"electrons_per_atom": 9.8, "centre_eV": -5.08, "lower_mark_eV": -5.8, "upper_mark_eV": -4.1}, "Au 5d": {"electrons_per_atom": 9.7, "centre_eV": -4.62, "lower_mark_eV": -5.7, "upper_mark_eV": -3.9}, "In 5s": {"electrons_per_atom": 1.5, "centre_eV": -5.77, "lower_mark_eV": -7.8, "upper_mark_eV": -1.6}, "In 5p": {"electrons_per_atom": 2.8, "centre_eV": -2.36, "lower_mark_eV": -6.0, "upper_mark_eV": -0.2}}, "states_at_the_fermi_level_per_eV_per_atom": 0.52, "mean_states_per_eV_per_atom_in_ranges_from_the_fermi_level": {"−1.5 to 0 eV": 0.41, "−0.3 to 0 eV": 0.61, "0 to 0.3 eV": 0.52, "0 to 1.5 eV": 0.57}, "shares_at_the_fermi_level_percent": {"In 5p": 47, "Ba 5d": 28, "Au 5d": 5, "Ag 4d": 3, "In 5s": 2, "the rest": 15}, "states_at_the_fermi_level_per_eV_per_atom_of_its_element": {"Ba 5d": 0.59, "Ag 4d": 0.063, "Au 5d": 0.097, "In 5s": 0.048, "In 5p": 0.99}}, "ground_state": {"method": "r²SCAN", "program": "our DFT code", "energy_above_hull_meV_per_atom": 64, "magnetic_order": "none"}, "notes_on_the_results": {"notes": ["Within 1.5 eV of the Fermi level the density of states, per eV and atom and averaged over about 0.1 eV, is highest (0.73) at +1.20 eV. Within 1.5 eV of the Fermi level it is lowest (0.32) at −0.65 eV."]}, "run_times": {"this_property": ["Our DFT code, r²SCAN single point with density of states, 2 runs (4 atoms, 9×9×9 k-mesh, 16×16×16 k-mesh for the density of states): 60 s each on 4 vCPUs (AMD EPYC).", "Of these, the runs added for the analysis of the shells (methods run: r²SCAN) used 4.0 vCPU-minutes.", "Of these, the runs added for the analysis of the Fermi level (methods run: r²SCAN) used 4.0 vCPU-minutes.", "A calculation may also rest on runs that weren't added for it."]}}